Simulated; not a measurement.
{"formula": "AlPu3S6", "space_group": "Cmc2_1", "property": "electric field gradients and quadrupole couplings", "method": {"name": "r²SCAN", "program": "dft", "known_error": "In our tests on 74 crystals, none a known magnet or with a U, 83 quadrupole couplings lay typically 10% from the measured ones, but small ones can be far off, and in four salts with nearly degenerate d orbitals Fe's Mössbauer splittings were mostly 1.6 to 3 times too large."}, "notes": ["The gradients are for atoms at rest. Vzz is the tensor's principal value of largest size. A coupling is the size of eQVzz/h, for the isotope's tabulated quadrupole moment Q (Stone, IAEA, INDC(NDS)-0833, 2021). A site's number counts its element's sites in the structure's order.", "Spin–orbit coupling is left out, which can move the gradients at and beside Pu. In our tests it moved some heavy elements' by next to nothing, and Bi's in Bi₂Se₃ by over half.", "The gradients are those of the magnetic state, whose order, uneven filling of the orbitals or slight distortion can give a site a gradient or an asymmetry that the structure's symmetry forbids. Where it makes a site's atoms differ, the largest is given. An NQR line leaves out the hyperfine field of that order, which would split it.", "The remaining notes are on the crystal's structure and ground state.", "A partly filled 5f shell has several states in r²SCAN, and a calculation can end in one that is up to 0.1 eV per atom above the lowest, with another gap and another ranking of the magnetic orders.", "r²SCAN puts the filled 5f levels of plutonium too high and the empty ones too low, so the real gap may be much wider than r²SCAN's.", "r²SCAN can choose the wrong magnetic order, or give one to a crystal that really has none."], "caution": "Some of these results are doubtful; see the notes after them.", "values": {"sites": {"Al": {"Vzz_1e21_V_per_m2": -0.67, "asymmetry": 0.19, "Vzz_axis": "towards a neighbouring S", "isotope": "27Al", "quadrupole_coupling_size_MHz": 2.37, "highest_NQR_line_MHz": 0.705}, "Pu1": {"Vzz_1e21_V_per_m2": null}, "Pu2": {"Vzz_1e21_V_per_m2": null}, "S1": {"Vzz_1e21_V_per_m2": 2.61, "asymmetry": 0.25, "isotope": "33S", "quadrupole_coupling_size_MHz": 4.38, "highest_NQR_line_MHz": 2.21}, "S2": {"Vzz_1e21_V_per_m2": 6.08, "asymmetry": 0.09, "isotope": "33S", "quadrupole_coupling_size_MHz": 10.2, "highest_NQR_line_MHz": 5.11}, "S3": {"Vzz_1e21_V_per_m2": 0.76, "asymmetry": 0.46, "isotope": "33S", "quadrupole_coupling_size_MHz": 1.28, "highest_NQR_line_MHz": 0.66}, "S4": {"Vzz_1e21_V_per_m2": 3.46, "asymmetry": 0.38, "isotope": "33S", "quadrupole_coupling_size_MHz": 5.8, "highest_NQR_line_MHz": 2.97}}}, "structure": {"cell": {"a": 10.853, "b": 13.625, "c": 6.558}, "sites": [["Al", "4a", 0, 0.1961, 0], ["Pu", "4a", 0, 0.3937, 0.3878], ["Pu", "8b", 0.1858, 0.1013, 0.4512], ["S", "4a", 0, 0.042, 0.1311], ["S", "4a", 0, 0.214, 0.6589], ["S", "8b", 0.1601, 0.4779, 0.6698], ["S", "8b", 0.1619, 0.2631, 0.1637]], "relaxed_in": "r²SCAN", "starting_structure": "a calculated one from the Alexandria database"}, "ground_state": {"method": "r²SCAN", "program": "dft", "energy_above_hull_meV_per_atom": 0, "magnetic_order": "antiferromagnetic", "kind_of_order_is_decided_in_this_method": false}, "notes_on_the_results": {"notes": ["In 10²¹ V/m², Vzz comes out as +15.6 (asymmetry 0.44) at Pu1 and +19.1 (asymmetry 0.71) at Pu2. That isn't given as a value, since the f shell may be partly filled, and this calculation can't be relied on for which of its orbitals are filled.", "By Löwdin's projections, Al's p orbital along the axis of Vzz holds 0.57 electrons, and the two across it 0.52 each on average. These counts move charge from anions to cations, so they compare only between sites with like neighbours, and to about 0.03 electron. In our tests an imbalance of under 0.2 electron followed the gradient poorly.", "The remaining notes are on the crystal's structure and ground state.", "The ground state's moments on plutonium are the spins alone, without the orbital moments that spin–orbit coupling brings. The real moments on plutonium, and their order, may be quite different, or they may vanish.", "The ground state's band edges weren't searched for again with spin–orbit coupling, so its gap with that may be too wide."]}, "run_times": {"this_property": ["r²SCAN single point with electric field gradients (40 atoms, 48 k-points, spin-polarised): 7.8 min on 16 vCPUs (Intel Xeon).", "r²SCAN single point (40 atoms, 48 k-points, spin-polarised): 7.2 min on 16 vCPUs (Intel Xeon).", "Together these used 4.0 vCPU-hours."]}}